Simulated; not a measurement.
{"formula": "La2MnIr3As4", "space_group": "P-4m2", "property": "plasma frequency and Fermi velocity", "method": {"name": "r²SCAN", "program": "The DFT code and BoltzTraP2 26.3.1", "known_error": "In our tests on 28 metals, its plasma frequencies missed the measured ones by 13% in the median and were mostly too high, most of all in the magnets Fe and FeSn, at 1.7 and 2.6 times the measured."}, "notes": ["BoltzTraP2 interpolated the bands from 1750 irreducible k-points. The sums over the Fermi surface are at 300 K, without spin–orbit coupling, averaged over magnetic domains. The plasma frequency is Drude's, unscreened. All electrons are taken to have one mean free path λ, which isn't calculated. Correlations that make electrons heavier are left out.", "These are the figures of the magnetic order that is given, and can change much with that order.", "The remaining notes are on the crystal's structure and ground state.", "r²SCAN can give a metal moments that are too large, or that the real one lacks, and can choose the wrong order."], "structure": {"cell": {"a": 4.348, "c": 10.078}, "sites": [["La", "2g", 0, 0.5, 0.2582], ["Mn", "1a", 0, 0, 0], ["Ir", "1b", 0.5, 0.5, 0], ["Ir", "2g", 0, 0.5, 0.6134], ["As", "1c", 0.5, 0.5, 0.5], ["As", "1d", 0, 0, 0.5], ["As", "2g", 0, 0.5, 0.8618]], "relaxed_in": "r²SCAN", "starting_structure": "a calculated one from the Alexandria database"}, "values": {"plasma_frequency_eV": 3.08, "rms_fermi_velocity_1e5_m_per_s": 4.29, "resistivity_times_mean_free_path_1e-16_ohm_m2": 23.4, "lowest_plasma_frequency_eV": 2.22, "highest_plasma_frequency_eV": 3.44, "resistivity_times_mean_free_path_along_best_axis_1e-16_ohm_m2": 19.2, "resistivity_times_mean_free_path_along_worst_axis_1e-16_ohm_m2": 41.8}, "ground_state": {"method": "r²SCAN", "program": "dft", "energy_above_hull_meV_per_atom": 85, "magnetic_order": "antiferromagnetic"}, "notes_on_the_results": {"notes": ["The plasma frequency is 3.44 eV in the ab plane and 2.22 along c, with a root mean square of 3.08. On their own k-mesh, these sums have 0.38 states per eV and atom at the Fermi level.", "The resistivity times λ is 19.2 × 10⁻¹⁶ Ω m² in the ab plane and 41.8 along c, with a harmonic mean of 23.4."]}, "run_times": {"this_property": ["r²SCAN single point with band energies, 13 runs (20 atoms, 240 k-points, spin-polarised): from 70 s (bands at 45 k-points) to 7.6 min (bands at 320 k-points) on 16 vCPUs, summing to 58 min.", "BoltzTraP2, band interpolation and Boltzmann transport, 5 runs (20 atoms, 18 bands): from 3 s (113 irreducible k-points) to 17 s (1,750 irreducible k-points) on 4 vCPUs (AMD EPYC), summing to 35 s.", "Together these used 16 vCPU-hours."]}}